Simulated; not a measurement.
{"formula": "HgIBr", "space_group": "Cmc2_1", "property": "lattice thermal conductivity", "of": {"temperature_K": 600}, "method": {"name": "the phonons' Boltzmann equation with three-phonon, four-phonon and isotope scattering, and wave-like tunnelling between branches, on forces from r²SCAN+rVV10", "program": "The DFT code, phono3py 4.13 and FourPhonon 1.3, with our own scripts for the force constants", "known_error": "In our tests near 300 K, some in PBEsol, crystals that were too anharmonic for this method or had imaginary modes came out at 0.3 to 4 times the measured value."}, "notes": ["I and Br are ordered here on sites with like surroundings, over which a real sample may mix them at random. The conductivity is the ordered model's. Scattering by disorder is left out, so the disordered alloy's may be several times lower, above all where it mixes unlike masses.", "Wavevectors q are in the reciprocal axes of the conventional cell.", "The values leave out spin–orbit coupling.", "The remaining notes are on the crystal's structure and ground state.", "In a crystal of molecules, the gap in r²SCAN+rVV10 was typically 35 to 45% narrower than by G₀W₀ in our tests.", "With spin–orbit coupling a gap in r²SCAN+rVV10 is usually too narrow, so it needn't be nearer the real one than the gap without."], "caution": "Some of these results are doubtful; see the notes after them.", "values": {"conductivity_W_per_m_K": null}, "structure": {"cell": {"a": 4.548, "b": 7.199, "c": 13.067}, "sites": [["Hg", "4a", 0, 0.1577, 0], ["I", "4a", 0, 0.111, 0.3618], ["Br", "4a", 0, 0.4158, 0.128]], "relaxed_in": "r²SCAN+rVV10", "starting_structure": "a calculated one from the Materials Project"}, "ground_state": {"method": "r²SCAN+rVV10", "program": "dft", "energy_above_hull_meV_per_atom": 6, "magnetic_order": "none"}, "notes_on_the_results": {"notes": ["The conductivity isn't settled, since in displacements as large as thermal motion's at 600 K the cubic forces are 32.5% of the harmonic ones, and we trust force constants of the lattice at rest only up to 30%. The fitted force constants give no imaginary phonon.", "Its phonons' widths are on average 52.9% of their frequencies, counting none as over 100%, where we trust this perturbation theory only up to 8%. Without four-phonon scattering, whose calculated rates are unsure once they are so high, the mean width would be 17.9%. Much of the heat would pass by tunnelling between modes, which this method overestimates in a crystal of weakly bound layers, chains or molecules. The solution itself came to 0.15 W/(m K), as a mean over directions. That and the figures below may be far off, and count as no values. In our tests, crystals that were too anharmonic mostly came out at 0.4 to 0.9 times their measured conductivities, but CuI at 4 times. The force constants were fitted to the forces in 244 randomly displaced supercells, with Born charges found by perturbation theory with r²SCAN.", "By direction, the solution came to 0.09 W/(m K) along a, 0.20 along b and 0.16 along c. The lowest isn't settled, since much of it is tunnelling between modes, which this method overestimates across weakly bound layers or chains. The middle principal value, 0.16, may be too high, since 78% of it is tunnelling between modes, which this method overestimates across weakly bound chains or molecules.", "The heat capacity is 1.16 MJ/(m³ K). In displacements as large as classical thermal motion's, the cubic forces are 33% of the harmonic ones. The strongest bonds set that figure, which says little of a loosely held atom. Over all the modes, most of which carry little heat, the phonons' widths are on average 52.9% of their frequencies, and would be 17.9% without four-phonon scattering. Four-phonon collisions make 56% of the scattering of those that carry the heat.", "Half of the heat is carried by phonons below 16 cm⁻¹, and nine tenths below 60, in a spectrum that reaches 224 and whose widest gap runs from 87 to 148. Half is carried by free paths of over 1.3 nm, in modes that hold 1.3% of the heat capacity. Half is carried by phonons that are faster than 0.87 km/s, and half by those that live longer than 1.4 ps. These medians follow whichever modes still carry the heat, so more scattering can raise them.", "By frequency, in steps of 10 cm⁻¹ from zero, the shares of the heat are 31, 29, 16, 5, 4, 4, 5 and 4%, with 1% above 80. By branch, counted from the lowest at each wavevector, the first 6 carry 23, 22, 16, 9, 7 and 4%, and the other 12 together 19%.", "These are the 8 modes with the largest shares of the heat on this mesh of 1,870 wavevectors, each with its number of equivalent wavevectors, its frequency, speed and lifetime, and their joint share: branch 3 at q = (0, 0, 1/5), ×2, 8 cm⁻¹, 1.6 km/s, 8.6 ps, 2.3%; branch 2 at q = (0, 1/11, 1/5), ×4, 7 cm⁻¹, 1.1 km/s, 9.2 ps, 1.7%; branch 3 at q = (0, 1/11, 0), ×2, 8 cm⁻¹, 1.9 km/s, 5.7 ps, 1.6%; branch 1 at q = (1/17, 1/11, 1/5), ×8, 6 cm⁻¹, 0.83 km/s, 8.5 ps, 1.6%; branch 2 at q = (0, 0, 1/5), ×2, 6 cm⁻¹, 1.1 km/s, 14 ps, 1.6%; branch 1 at q = (1/17, 1/11, 0), ×4, 4 cm⁻¹, 0.72 km/s, 21 ps, 1.5%; branch 2 at q = (1/17, 0, 0), ×2, 5 cm⁻¹, 1.2 km/s, 13 ps, 1.5%; branch 2 at q = (1/17, 1/11, 1/5), ×8, 8 cm⁻¹, 1.0 km/s, 5.5 ps, 1.5%. The modes nearest Γ also stand for the longer waves that the mesh misses, so their shares, and those of the lowest frequencies, depend on the mesh. The four-phonon rates are sampled at random, so the lifetime and share of a mode that is scattered mostly that way can be far off.", "It would be 51% higher without four-phonon scattering, the same with one isotope of each element, and the same by relaxation times, which treat every collision as resisting the flow. Tunnelling between modes gives 70% of it, or 0.11 W/(m K), which is left out of the shares of the heat above. Our own correction for the longest sound waves, which phono3py's mesh samples poorly, gives 3% of the conductivity. In grains of 100 nm, whose walls scatter every phonon, it is 0.15 W/(m K), or 100% as much. That includes 0.11 W/(m K) of tunnelling, which was calculated again with the walls' scattering added to the modes' widths. Of the heat in those grains, tunnelling aside, half is carried below 16 cm⁻¹ and nine tenths below 61, and the lowest three branches carry 59%. Tunnelling isn't calculated again for the mean values without four-phonon scattering and with one isotope of each element, but is held at 0.11 W/(m K).", "By the fitted force constants, the lowest optical mode at Γ is 14 cm⁻¹, moving the atoms mostly along a, with 72% of its kinetic energy on Hg, 17% on I and 11% on Br; and the lowest mode of the waves that double the cell, at q = (0, 0, 1/2), is 9 cm⁻¹, moving the atoms mostly along a, with 56% of its kinetic energy on Hg, 26% on I and 18% on Br. Under 40 cm⁻¹ the fit can be off by tens of cm⁻¹, and can hide a weak instability. A mode can be low because its atoms are heavy, so these shares needn't show which atom is held most loosely.", "At 600 K its phonons are strongly damped. Heat then also shifts their frequencies, which is left out, and can change the value by a third or more.", "A separate calculation of its harmonic spectrum, by frozen waves, found no imaginary mode at its own wavevectors."]}, "run_times": {"this_property": ["Drawing of randomly displaced supercells: 2 s on 4 vCPUs (AMD EPYC).", "r²SCAN+rVV10 single point, 244 runs: from 11 s (18 atoms, 4 k-points) to 37 s (24 atoms, 6 k-points) on 4 vCPUs (Intel Xeon), summing to 83 min.", "r²SCAN+rVV10 single point, 4 runs: from 8 s (24 atoms, 9 k-points) to 13 s (30 atoms, 8 k-points) on 16 vCPUs (Intel Xeon), summing to 39 s.", "r²SCAN DFPT permittivity and Born charges with their ground state (6 atoms, 64 k-points, further k-points of its own for the field's response): 45 s on 4 vCPUs (Intel Xeon 6975P-C).", "phono3py and FourPhonon, phonon Boltzmann transport with three-phonon scattering and randomly sampled four-phonon processes, after a fit of force constants to given forces (6 atoms, 1,870 three-phonon q-points): 4.3 min on 16 vCPUs (AMD EPYC).", "Together these used 6.9 vCPU-hours."]}}